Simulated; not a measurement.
{"formula": "LaCuSeS", "space_group": "P2_1/c", "property": "dielectric response", "method": {"name": "r²SCAN perturbation theory, at 0 K", "program": "dft", "known_error": "In our tests against measurements, in r²SCAN, electronic permittivities over 5, in transition metals' compounds, were typically 16% too high (12 crystals), and static ones under 20 in those compounds were 13% off (10, mostly measured at room temperature)."}, "notes": ["In our tests on crystals that have gaps under 1.5 eV and no Pb or Bi, the electronic permittivity was up to 40% off.", "Our six compounds of Cu had electronic permittivities 15 to 38% too high.", "The indices and the reflectance, at normal incidence, hold well below the gap and above the vibrations, and the polarisability is by Clausius and Mossotti's relation. A single permittivity is a mean over directions, and the single index and the reflectance follow from the mean electronic permittivity. The principal indices are listed lowest first, and the birefringence is their spread.", "Tensors have x along a and y in the plane of a and b, and a Born tensor is that of the atom at its site's listed position, with a row for each direction of the field.", "The listed frequencies are harmonic, at Γ and transverse, with each degenerate set given once. Stability away from Γ wasn't calculated.", "The remaining notes are on the crystal's structure and ground state.", "r²SCAN puts Cu's and Ag's filled d levels too high, so such a compound's gap is typically 0.6 to 1.1 eV too narrow, and can close."], "caution": "Some of these results are doubtful; see the notes after them.", "structure": {"cell": {"a": 6.519, "b": 7.499, "c": 7.166, "beta": 96.47}, "sites": [["La", "4e", 0.1724, 0.0437, 0.2898], ["Cu", "4e", 0.4302, 0.6626, 0.4551], ["Se", "4e", 0.396, 0.1101, 0.7237], ["S", "4e", 0.0935, 0.7267, 0.4999]], "relaxed_in": "r²SCAN", "starting_structure": "a guess, made by putting other elements into another crystal's structure, and relaxing or resizing it with learned potentials"}, "values": {"static_permittivity": 19.7, "electronic_permittivity": 9.07, "ionic_permittivity": 10.6, "refractive_index": 3.01, "principal_refractive_indices": [2.919, 3.042, 3.073], "birefringence": 0.154, "reflectance_below_the_gap": 0.251, "electronic_polarisability_Å3_per_formula_unit": 15.1, "static_permittivity_tensor": [[17.8, 0, 1.1], [0, 20.2, 0], [1.1, 0, 21.0]], "electronic_permittivity_tensor": [[8.52, 0, -0.02], [0, 9.25, 0], [-0.02, 0, 9.44]], "born_charges_e": [{"site": "La", "mean": 4.45, "tensor": [[4.32, -0.17, 0.04], [-0.19, 4.82, -0.02], [0.11, 0.4, 4.22]]}, {"site": "Cu", "mean": 0.76, "tensor": [[0.4, 0.09, 0.05], [0.13, 0.83, 0.23], [0.06, 0.14, 1.06]]}, {"site": "Se", "mean": -2.49, "tensor": [[-2.32, 0.46, -0.17], [0.54, -2.53, 0.07], [-0.14, -0.01, -2.62]]}, {"site": "S", "mean": -2.73, "tensor": [[-2.4, 0.09, 0.08], [0.04, -3.11, 0.26], [-0.03, 0.31, -2.66]]}], "infrared_active_frequencies_cm-1": [65, 75, 76, 85, 92, 100, 104, 108, 139, 140, 144, 154, 165, 166, 173, 207, 220, 226, 269, 281, 287], "permittivity_that_each_adds": [0.05, 1.34, 0.45, 0.03, 0.24, 0.41, 1.46, 0.19, 1.05, 1.06, 0.3, 0.78, 0.01, 0.02, 0.39, 0.26, 1.23, 0.88, 0.07, 0.34, 0.08], "other_optical_frequencies_cm-1": [61, 74, 80, 84, 90, 94, 96, 98, 106, 110, 124, 135, 144, 151, 164, 166, 168, 176, 208, 249, 253, 268, 271, 280], "highest_polar_longitudinal_frequency_cm-1": 302}, "ground_state": {"method": "r²SCAN", "program": "dft", "energy_above_hull_meV_per_atom": 0, "magnetic_order": "none"}, "notes_on_the_results": {"notes": ["The k-mesh may be coarse for the vibrations. It wasn't refined further, since a small error in their forces would change the static permittivity by under 4%.", "The least direct gap is only 1.12 eV in r²SCAN, whose gaps are usually too narrow, so the electronic permittivity and the figures that grow with it may be too large. In our tests r²SCAN's ε∞ was 7% above measurement in GaAs, but 29% in Cu₂O, whose band edge has d states.", "Of the 10.6 that the ions add to the mean permittivity, 1.46 comes from the vibration at 104 cm⁻¹ (kinetic energy 42% La, 31% Cu and 24% Se), 1.34 from that at 75 cm⁻¹ (40% La, 32% Cu and 23% Se) and 1.23 from that at 220 cm⁻¹ (85% S and 13% La). The polar vibrations' mean frequency, weighted by what each adds and taken over inverse squares, is 118 cm⁻¹.", "The lowest optical vibration's kinetic energy is 83% Cu and 12% Se, and the highest one's 97% S.", "The structure's symmetry forbids piezoelectricity."]}, "run_times": {"this_property": ["r²SCAN DFPT Γ-point phonons, permittivity and Born charges with their ground state (16 atoms, 72 k-points, 252-point k-mesh for the density and further k-points of its own for the field's response): 4.8 min on 16 vCPUs (Intel Xeon)."]}}